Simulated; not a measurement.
{"material": "amorphous SiO₂/largely crystalline HfO₂ with an oxide layer of 75% Ba and 25% Nb", "family": "dipole layers between amorphous silica and largely crystalline hafnia", "design": {"dopant": "Nb", "codopant": "Ba", "share": 75}, "added_cations_1e14_per_cm2": {"Ba": 5.44, "Nb": 1.81}, "method": "Learned potentials made this structure. NEP89 quenched the two films, and PET-MAD relaxed them, and then, with every mass set to 25 u, melted the middle of the stack at 5000 K, held it at 3200 K for 4.5 ps, cooled it to 1400 K in 9 ps and then to 100 K, and relaxed it. r²SCAN at 500 eV (PAW, Γ point, dipole correction) then relaxed it for up to 12 steps, towards 0.12 eV/Å. Atoms tagged 0 stayed where the potentials put them, and those tagged 2 moved as one body. The undoped stacks' and crystalline oxides' values were calculated beforehand in the DFT code, with the same PAW files. A threshold shift is the vacuum step of a blank, which is the same stack with a layer of HfO₂, less this stack's.", "check_against_measurements": "This method missed its check: for six elements, differences between mean shifts were 0.32 V off, where 0.25 was allowed and predicting no change gives 0.44. That supports a large change's direction, and not its size. The other quantities are unchecked. No measured shift was compared for Ba. No measured shift was compared for Nb.", "limits": "There is no silicon channel, gate metal or fixed charge, and the layer was put at the interface by hand. The potentials have no explicit long-range electrostatics. PET-MAD's energies favour large dipoles more than r²SCAN's do, so it probably exaggerates differences between layers. The slab's free faces can set its gap. The melt's height is fixed by an assumed volume for each oxide, which the added thickness mostly repeats.", "note": "This is one small glass. Its step scatters from glass to glass by 0.6 to 1.2 V, depending on the layer, so only the mean of many is a prediction. A state's shares are as the DFT code divides it among the atoms, and another division would give other shares.", "zero_of_the_shifts": "The blank only adds HfO₂ to HfO₂, which should shift nothing, yet its vacuum step lies 0.26 ± 0.05 V from that of the stack with no layer, for an unknown cause. So the zero of these shifts is unsure by about that much, and those from the blank were mostly more negative than the measured ones.", "threshold_shift_of_all_cells_V": {"mean": -1.18, "standard_error": 0.075, "cells": 127, "mean_from_the_stack_with_no_layer": -0.92}, "r2SCAN": {"vacuum_step_hafnia_less_silica_eV": 0.056, "slab_gap_eV": 3.403, "highest_filled_state_shares": {"O": 0.95, "Si": 0.0, "Hf": 0.04, "Ba": 0.0, "Nb": 0.0}, "lowest_empty_state_shares": {"O": 0.36, "Si": 0.01, "Hf": 0.02, "Ba": 0.02, "Nb": 0.59}, "threshold_shift_V": -0.79, "largest_force_left_eV_per_angstrom": 0.11, "dopants": {"Ba": {"effective_coordination_number": 5.73, "oxygen_bond_angstrom": 2.685, "share_of_its_oxygens_on_Si": 0.57, "share_of_its_oxygens_on_Hf": 0.53}, "Nb": {"effective_coordination_number": 4.06, "oxygen_bond_angstrom": 1.875, "share_of_its_oxygens_on_Si": 0.25, "share_of_its_oxygens_on_Hf": 0.5}}, "Si_O_Si_bridges": 42, "oxygens_on_one_Si": 12, "O_O_bonds": 0}, "structure_from_the_learned_potentials": {"cell_angstrom": [10.5, 10.5, 30.0], "elements": "O O Si O O O O O O O Si O O O Si Si O O Si Si O O Si Si O O Si O Si Si O Si Si Si Si Si O Si Si O Si O Si O O O O O Si O O O O O O Si O O O O O O O Si O O Si O O O O O O Hf Hf Hf O O O Hf O O O O O Hf O O O Hf Hf Hf O O O Hf O O O O O Hf O O O O O O O Hf O O O O Hf O Hf O O Hf Hf O O O Hf O O O O O Hf O Hf Hf Hf Hf O Hf O O O Hf O Hf Ba Ba O Ba O O Ba O Nb O Ba O O O O O Nb Ba O", "tags": "1010001011010010111101101000001110001111111110101111000010000010000101112211222121112211111212222121121221212212111112122111222222211112111222211111111111111111111", "positions_angstrom": [[8.462, 8.962, 10.172], [10.096, 2.97, 6.263], [1.14, 9.69, 11.418], [10.276, 7.886, 8.386], [8.275, 9.634, 7.743], [0.673, 5.413, 7.504], [8.267, 4.584, 10.642], [6.567, 9.819, 5.598], [1.084, 6.275, 9.943], [0.824, 0.596, 12.197], [7.968, 6.648, 6.612], [6.524, 6.077, 13.086], [10.433, 0.871, 7.807], [6.603, 4.826, 8.604], [6.483, 7.327, 12.051], [10.237, 1.318, 6.252], [3.631, 7.79, 16.921], [8.708, 0.222, 12.13], [4.246, 4.458, 15.184], [2.017, 5.399, 10.972], [8.426, 7.992, 5.756], [3.629, 1.961, 11.297], [5.895, 4.518, 12.837], [3.906, 7.888, 8.162], [3.216, 6.495, 11.356], [9.047, 0.356, 5.628], [1.273, 0.52, 8.638], [5.052, 3.951, 6.782], [8.095, 9.594, 6.13], [8.754, 8.41, 8.694], [5.707, 4.4, 11.19], [3.7, 8.009, 11.211], [3.123, 2.648, 9.951], [2.573, 0.771, 6.098], [4.541, 2.48, 7.233], [5.128, 10.182, 6.263], [2.587, 9.066, 11.789], [9.858, 1.384, 12.414], [8.862, 9.143, 11.736], [7.738, 8.264, 12.501], [6.783, 5.116, 10.183], [5.11, 8.221, 12.046], [1.999, 1.093, 17.068], [2.746, 4.216, 10.099], [1.239, 4.825, 12.235], [2.347, 10.496, 7.534], [5.454, 4.942, 16.082], [4.578, 6.407, 8.013], [8.813, 3.131, 9.977], [9.745, 2.527, 11.225], [6.686, 6.708, 10.564], [7.621, 2.159, 9.679], [7.896, 7.128, 8.181], [5.435, 1.147, 6.945], [3.135, 2.264, 6.437], [9.962, 4.317, 7.225], [9.924, 2.129, 13.828], [4.354, 2.448, 8.839], [2.32, 7.533, 7.923], [6.473, 6.124, 6.255], [8.878, 5.3, 6.502], [1.109, 0.936, 5.418], [4.07, 8.467, 9.683], [0.96, 6.769, 8.398], [9.624, 3.639, 8.672], [4.681, 8.892, 7.148], [5.628, 5.337, 7.405], [1.825, 1.88, 9.317], [3.78, 10.468, 5.339], [10.417, 8.699, 11.884], [0.784, 7.809, 16.002], [1.034, 9.938, 9.821], [5.796, 5.639, 22.651], [7.051, 2.137, 24.232], [8.605, 3.973, 19.138], [6.037, 2.199, 20.536], [8.52, 5.641, 22.837], [5.797, 2.138, 22.65], [5.759, 0.388, 24.607], [3.48, 7.522, 19.361], [5.758, 7.394, 24.606], [2.009, 1.615, 18.665], [7.433, 5.697, 18.831], [7.483, 9.134, 19.032], [0.504, 3.89, 24.598], [9.636, 7.389, 23.125], [2.252, 9.153, 19.021], [9.914, 0.437, 20.912], [7.211, 3.945, 20.633], [3.53, 0.282, 19.316], [8.688, 7.385, 19.319], [7.054, 9.136, 24.232], [4.771, 6.004, 18.915], [3.272, 2.14, 22.846], [5.8, 9.134, 22.648], [9.634, 3.889, 23.124], [0.505, 0.389, 24.599], [7.185, 7.34, 20.76], [8.521, 9.138, 22.838], [4.739, 3.897, 20.963], [7.184, 0.41, 20.811], [4.384, 7.392, 23.136], [8.718, 3.541, 16.94], [8.201, 7.387, 24.655], [2.946, 3.889, 24.658], [4.805, 9.113, 19.043], [5.758, 3.892, 24.607], [1.833, 3.894, 20.312], [8.199, 3.889, 24.65], [1.796, 9.138, 24.232], [8.747, 7.72, 17.191], [0.504, 7.389, 24.599], [4.64, 7.436, 21.046], [9.938, 5.635, 19.051], [5.996, 5.616, 20.5], [4.866, 1.855, 18.928], [8.577, 0.351, 19.324], [0.547, 5.633, 22.642], [6.918, 3.464, 13.406], [1.798, 5.637, 24.23], [7.053, 5.639, 24.232], [1.937, 7.274, 20.698], [4.672, 0.354, 21.028], [9.918, 7.434, 20.979], [9.635, 0.39, 23.126], [3.269, 9.142, 22.846], [2.945, 0.39, 24.661], [3.27, 5.641, 22.844], [0.544, 2.137, 22.644], [8.201, 0.388, 24.653], [4.385, 0.39, 23.137], [9.858, 3.803, 20.92], [9.881, 2.013, 16.76], [0.852, 9.155, 20.515], [6.12, 9.135, 20.594], [4.386, 3.892, 23.135], [10.033, 2.145, 18.786], [0.833, 2.122, 20.467], [2.002, 6.171, 18.33], [0.546, 9.134, 22.644], [8.517, 2.138, 22.838], [1.798, 2.139, 24.23], [2.944, 7.389, 24.659], [0.77, 5.576, 20.535], [2.293, 2.625, 13.491], [3.441, 3.869, 18.32], [9.173, 9.301, 14.905], [5.932, 0.918, 10.714], [3.467, 0.493, 17.019], [8.69, 0.398, 17.1], [9.268, 4.645, 13.255], [10.012, 9.169, 18.98], [2.2, 6.787, 16.589], [2.834, 5.332, 15.499], [6.144, 2.018, 16.571], [1.355, 2.427, 16.313], [0.737, 0.103, 16.732], [7.488, 2.123, 18.965], [4.42, 4.592, 13.535], [3.962, 2.912, 15.464], [9.804, 9.119, 16.508], [6.224, 7.148, 16.872], [1.981, 0.427, 20.814]]}, "structure_after_r2SCAN": {"cell_angstrom": [10.5, 10.5, 30.0], "elements": "O O Si O O O O O O O Si O O O Si Si O O Si Si O O Si Si O O Si O Si Si O Si Si Si Si Si O Si Si O Si O Si O O O O O Si O O O O O O Si O O O O O O O Si O O Si O O O O O O Hf Hf Hf O O O Hf O O O O O Hf O O O Hf Hf Hf O O O Hf O O O O O Hf O O O O O O O Hf O O O O Hf O Hf O O Hf Hf O O O Hf O O O O O Hf O Hf Hf Hf Hf O Hf O O O Hf O Hf Ba Ba O Ba O O Ba O Nb O Ba O O O O O Nb Ba O", "tags": "1010001011010010111101101000001110001111111110101111000010000010000101112211222121112211111212222121121221212212111112122111222222211112111222211111111111111111111", "positions_angstrom": [[8.469, 8.898, 10.192], [10.096, 2.97, 6.263], [1.135, 9.653, 11.399], [10.276, 7.886, 8.386], [8.275, 9.634, 7.743], [0.673, 5.413, 7.504], [8.322, 4.626, 10.644], [6.567, 9.819, 5.598], [1.064, 6.254, 9.924], [0.779, 0.555, 12.172], [7.968, 6.648, 6.612], [6.578, 5.933, 12.973], [10.433, 0.871, 7.807], [6.603, 4.826, 8.604], [6.464, 7.253, 12.007], [10.237, 1.318, 6.252], [3.696, 7.669, 16.275], [8.66, 0.206, 12.024], [4.29, 4.338, 14.826], [1.943, 5.405, 11.004], [8.426, 7.992, 5.756], [3.626, 1.862, 11.247], [5.913, 4.401, 12.654], [3.906, 7.888, 8.162], [3.162, 6.476, 11.353], [9.047, 0.356, 5.628], [1.273, 0.52, 8.638], [5.052, 3.951, 6.782], [8.095, 9.594, 6.13], [8.754, 8.41, 8.694], [5.755, 4.302, 11.028], [3.68, 7.976, 11.216], [3.122, 2.615, 9.939], [2.573, 0.771, 6.098], [4.541, 2.48, 7.233], [5.128, 10.182, 6.263], [2.587, 9.054, 11.786], [9.819, 1.326, 12.351], [8.866, 9.087, 11.784], [7.68, 8.213, 12.476], [6.847, 5.116, 10.143], [5.074, 8.106, 12.094], [2.106, 0.981, 16.453], [2.688, 4.152, 10.234], [1.105, 4.919, 12.263], [2.347, 10.496, 7.534], [5.541, 4.865, 15.618], [4.578, 6.407, 8.013], [8.845, 3.161, 10.003], [9.772, 2.529, 11.241], [6.641, 6.693, 10.508], [7.648, 2.202, 9.697], [7.896, 7.128, 8.181], [5.435, 1.147, 6.945], [3.135, 2.264, 6.437], [9.962, 4.317, 7.225], [9.803, 1.999, 13.812], [4.354, 2.448, 8.839], [2.32, 7.533, 7.923], [6.473, 6.124, 6.255], [8.878, 5.3, 6.502], [1.109, 0.936, 5.418], [4.071, 8.431, 9.693], [0.96, 6.769, 8.398], [9.624, 3.639, 8.672], [4.681, 8.892, 7.148], [5.628, 5.337, 7.405], [1.81, 1.894, 9.292], [3.78, 10.468, 5.339], [10.43, 8.636, 11.802], [0.854, 7.69, 15.402], [1.061, 9.93, 9.804], [5.959, 5.546, 21.974], [7.214, 2.044, 23.556], [8.77, 3.87, 18.46], [6.195, 2.104, 19.859], [8.682, 5.548, 22.161], [5.96, 2.045, 21.974], [5.922, 0.295, 23.93], [3.61, 7.43, 18.771], [5.92, 7.301, 23.93], [2.133, 1.516, 18.028], [7.571, 5.603, 18.154], [7.61, 9.046, 18.341], [0.667, 3.797, 23.922], [9.799, 7.297, 22.449], [2.377, 9.04, 18.376], [10.061, 0.322, 20.225], [7.375, 3.84, 19.942], [3.654, 0.171, 18.678], [8.823, 7.283, 18.634], [7.216, 9.043, 23.556], [4.909, 5.936, 18.288], [3.435, 2.047, 22.17], [5.963, 9.042, 21.972], [9.797, 3.796, 22.448], [0.668, 0.296, 23.923], [7.349, 7.255, 20.076], [8.684, 9.046, 22.162], [4.902, 3.803, 20.267], [7.348, 0.331, 20.122], [4.546, 7.299, 22.46], [8.956, 3.538, 16.194], [8.364, 7.295, 23.979], [3.109, 3.797, 23.982], [4.938, 9.008, 18.369], [5.921, 3.799, 23.931], [1.955, 3.798, 19.699], [8.362, 3.797, 23.974], [1.959, 9.045, 23.555], [8.831, 7.614, 16.462], [0.667, 7.296, 23.923], [4.818, 7.365, 20.388], [10.075, 5.545, 18.358], [6.17, 5.523, 19.834], [4.992, 1.733, 18.278], [8.722, 0.266, 18.639], [0.71, 5.541, 21.966], [6.854, 3.249, 13.194], [1.96, 5.544, 23.554], [7.216, 5.547, 23.555], [2.09, 7.205, 20.12], [4.833, 0.241, 20.354], [10.066, 7.341, 20.278], [9.798, 0.297, 22.45], [3.432, 9.049, 22.17], [3.108, 0.297, 23.985], [3.433, 5.548, 22.168], [0.707, 2.045, 21.968], [8.364, 0.295, 23.977], [4.548, 0.297, 22.461], [9.994, 3.718, 20.228], [9.968, 1.885, 16.015], [0.975, 9.065, 19.849], [6.27, 9.051, 19.92], [4.549, 3.799, 22.458], [10.134, 2.036, 18.119], [0.948, 2.026, 19.8], [2.105, 6.086, 17.825], [0.709, 9.042, 21.968], [8.68, 2.046, 22.161], [1.961, 2.046, 23.554], [3.107, 7.297, 23.983], [0.917, 5.509, 19.856], [2.208, 2.712, 13.222], [3.584, 3.786, 17.811], [9.376, 9.237, 14.183], [6.037, 1.134, 11.012], [3.562, 0.346, 16.382], [8.783, 0.258, 16.413], [9.174, 4.663, 13.582], [10.141, 9.06, 18.259], [2.245, 6.683, 16.066], [2.841, 5.115, 15.135], [6.18, 1.697, 15.971], [1.456, 2.318, 15.715], [0.844, -0.003, 16.088], [7.607, 2.035, 18.236], [4.393, 4.516, 13.186], [4.06, 2.782, 15.066], [9.9, 9.027, 15.849], [6.264, 7.142, 16.313], [2.122, 0.329, 20.16]]}, "run_times": ["melt and quench of 2 cells with the learned potential PET-MAD, 64 runs (163 atoms): 2,901 to 10,385 s each on 4 vCPUs (AMD EPYC, Intel Xeon).", "r²SCAN relaxation, 127 runs (163 atoms): 127 to 1,508 s each on 16 vCPUs (AMD EPYC, Intel Xeon).", "HSE06 single point, 4 runs (163 atoms): 476 to 915 s each on 16 vCPUs (AMD EPYC, Intel Xeon)."]}